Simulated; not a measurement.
{"guest": "Mo", "face": "ZrSi₂(021)", "about": "Mo in place of Zr, from the face inwards. That bears on whether it gathers at the face of a growing film of ZrSi2, or is buried in it. The face was cut from the crystal with a = 3.70, b = 14.79, c = 3.67 Å, with Si outermost.", "method": "Plane-wave PAW DFT in VASP 6.6.1, with its usual datasets at 450 eV. rev-vdW-DF2 made the structures, from the proposals of the learned potential PET-MAD. RPBE, BEEF-vdW and r²SCAN+rVV10 are single points on those, with all lengths scaled to each one's own lattice. The face is an ideal one, in a small cell with no other defect, and energies are electronic unless they say otherwise. The slab is Zr16Si32, 12.2 Å thick with its lowest 16 atoms held, in a cell of 0.61 nm² by 25.7 Å. Its k-mesh is 3×3 for structures and 4×5 shifted for energies, which are extrapolated from a Gaussian smearing of 0.2 eV, and have a dipole correction. The slab's runs have no spin, and each state was tested for a magnet from one start in rev-vdW-DF2. Against rev-vdW-DF2's, lengths are +0.7% in RPBE, +0.0% in BEEF-vdW, -0.2% in r²SCAN+rVV10. The guest is counted from solid Mo, and the atom that it replaces from solid Zr, which needn't be in equilibrium with this compound.", "search": "One Zr atom was replaced in each of 3 of its planes. At each site, PET-MAD relaxed 32 starts up to 1.5 Å off the site, and DFT the lowest one or two that stayed within 2.4 Å of it and left the other atoms on theirs. Any structure in which whole planes of the film had slid was set aside, even if lower, since these values are for the unfaulted film. The guest may be lower between the atoms, on top of the face, or where a neighbour has filled the site, none of which is sought here, and nor is any barrier.", "known_errors": ["Our check against measurements, mostly quoted ones, had only lone atoms in pure metals, with no halogen and only two on a lattice site. It added the interstitials' zero-point energies. For the deepest H's energy against the enthalpy of solution in the bulk, in 14 cases (H), rev-vdW-DF2 was off by a mean 0.11 eV (24% of their mean size), and by 21% in the changes between them, which met our mark. The first figure is 42% in RPBE, 52% in BEEF-vdW and 23% in r²SCAN+rVV10. For the face's state against the deepest, beside the enthalpy of segregation, in 15 cases (C, S, Si and H), rev-vdW-DF2 was off by a mean 0.29 eV (23% of their mean size), and by 56% in the changes between them, which missed our mark. The first figure is 25% in RPBE, 25% in BEEF-vdW and 30% in r²SCAN+rVV10. Those on a lattice site were off by 0.70 eV (50%) and 0.75 eV (79%), against measurements that we had marked beforehand as weak.", "In random samples, the differences between a case's states and tops moved by a mean 0.01 eV (1% of their mean size) and at most 0.10 eV, in 174 cases, with two more k-points each way in rev-vdW-DF2. Lone atoms' formation energies then moved by a mean 0.01 eV (1% of their mean size) and at most 0.14 eV, in 171 cases. The Bader charges' grid wasn't tested.", "Our DFT code, a second code with its own datasets, differed on the energies between states and tops by a mean 0.02 eV (1% of their mean size) and at most 0.14 eV, in 122 cases, and in r²SCAN+rVV10 by a mean 0.02 eV (1% of their mean size) and at most 0.15 eV, in 122 cases. It didn't repeat the formation energies.", "On lattice sites, a larger slab moved those differences in rev-vdW-DF2 by a mean 0.11 eV (13% of their mean size) and at most 0.53 eV, in 18 cases, and the formation energies by a mean 0.09 eV (5% of their mean size) and at most 0.59 eV, in 20 cases.", "Between the atoms, a larger slab moved those differences in rev-vdW-DF2 by a mean 0.08 eV (4% of their mean size) and at most 0.37 eV, in 9 cases, and the formation energies by a mean 0.05 eV (4% of their mean size) and at most 0.20 eV, in 9 cases.", "With three times the starts, on the same potential, 1 of 119 states and 1 of 15 tops were new or over 0.05 eV lower."], "sites": [{"site_under_the_outermost_atoms_Å": 1.1, "the_guest_lies": "in the site", "formation_energy_eV": {"rev-vdW-DF2": 1.31, "RPBE": 1.21, "BEEF-vdW": 1.19, "r²SCAN+rVV10": 1.38, "range": "0.19 eV, 15% of their mean size", "signs": "agree"}, "energy_over_that_at_4.6_Å_eV": {"rev-vdW-DF2": -0.57, "RPBE": -0.55, "BEEF-vdW": -0.56, "r²SCAN+rVV10": -0.62, "range": "0.07 eV, 12% of their mean size", "signs": "agree"}, "in_rev-vdW-DF2": {"move_off_the_site_Å": 0.31, "height_over_the_clean_face's_outermost_atoms_Å": -1.39, "nearest_neighbours_Å": {"Si": [2.53, 2.54, 2.55, 2.64, 2.71, 2.72, 2.73, 2.75]}, "bader_charge_e": 0.28, "largest_move_of_a_film_atom_Å": 0.26, "it_and_its_neighbours_Å": "Mo 0.00 0.00 -1.39; Si -1.03 -0.22 -3.69; Si 1.88 -1.43 -2.35; Si 1.10 2.10 -2.35; Si -2.40 -0.56 -0.43; Si -2.26 1.39 -1.93; Si -1.46 -2.23 -1.95; Si 1.27 1.98 -0.01; Si 2.01 -1.26 -0.01"}}, {"site_under_the_outermost_atoms_Å": 4.3, "the_guest_lies": "in the site", "formation_energy_eV": {"rev-vdW-DF2": 1.84, "RPBE": 1.74, "BEEF-vdW": 1.73, "r²SCAN+rVV10": 1.98, "range": "0.25 eV, 14% of their mean size", "signs": "agree"}, "energy_over_that_at_4.6_Å_eV": {"rev-vdW-DF2": -0.04, "RPBE": -0.02, "BEEF-vdW": -0.02, "r²SCAN+rVV10": -0.02, "range": "0.02 eV, of values near zero", "signs": "too near zero to tell"}, "in_rev-vdW-DF2": {"move_off_the_site_Å": 0.13, "height_over_the_clean_face's_outermost_atoms_Å": -4.41, "nearest_neighbours_Å": {"Si": [2.64, 2.64, 2.65, 2.66, 2.71, 2.71, 2.72, 2.72, 3.17, 3.17]}, "bader_charge_e": 0.33, "largest_move_of_a_film_atom_Å": 0.15, "it_and_its_neighbours_Å": "Mo 0.00 0.00 -4.41; Si 0.40 -1.74 -2.47; Si -0.38 1.75 -2.47; Si 1.92 -1.40 -5.59; Si 1.15 2.09 -5.59; Si -2.55 -0.57 -3.69; Si -2.16 1.39 -5.30; Si -0.97 -0.22 -6.94; Si -1.38 -2.18 -5.30; Si 2.65 -1.28 -3.25; Si 1.86 2.30 -3.25"}}, {"site_under_the_outermost_atoms_Å": 4.6, "the_guest_lies": "in the site", "formation_energy_eV": {"rev-vdW-DF2": 1.87, "RPBE": 1.76, "BEEF-vdW": 1.75, "r²SCAN+rVV10": 2.0, "range": "0.25 eV, 14% of their mean size", "signs": "agree"}, "in_rev-vdW-DF2": {"move_off_the_site_Å": 0.08, "height_over_the_clean_face's_outermost_atoms_Å": -4.66, "nearest_neighbours_Å": {"Si": [2.63, 2.64, 2.67, 2.68, 2.69, 2.73, 2.74, 2.81, 2.98, 2.99]}, "bader_charge_e": 0.32, "largest_move_of_a_film_atom_Å": 0.1, "it_and_its_neighbours_Å": "Mo 0.00 0.00 -4.66; Si -0.35 1.77 -6.58; Si 0.43 -1.75 -6.58; Si -1.79 1.43 -3.28; Si -1.03 -2.06 -3.28; Si 2.55 0.57 -5.31; Si 2.15 -1.39 -3.71; Si 1.36 2.18 -3.71; Si 0.93 0.21 -2.01; Si -2.50 1.31 -5.61; Si -1.71 -2.25 -5.62"}}], "run_times": ["rev-vdW-DF2 single points on a crystal at several volumes in VASP, 3 runs (1 to 6 atoms): 289 to 877 s each on 16 vCPUs (AMD EPYC, Intel Xeon).", "RPBE single points on a crystal at several volumes in VASP, 3 runs (1 to 6 atoms): 25 to 248 s each on 16 vCPUs (AMD EPYC, Intel Xeon).", "BEEF-vdW single points on a crystal at several volumes in VASP, 3 runs (1 to 6 atoms): 356 to 932 s each on 16 vCPUs (AMD EPYC, Intel Xeon).", "r²SCAN+rVV10 single points on a crystal at several volumes in VASP, 3 runs (1 to 6 atoms): 94 to 2,069 s each on 16 vCPUs (AMD EPYC).", "a search with the learned potential PET-MAD, 4 runs (48 atoms): 36 to 55 s each on 16 vCPUs (AMD EPYC, Intel Xeon).", "rev-vdW-DF2 relaxation of a slab in VASP, with the learned potential PET-MAD choosing the steps, 5 runs (48 atoms): 374 to 615 s each on 16 vCPUs (AMD EPYC, Intel Xeon).", "rev-vdW-DF2 single point on a slab in VASP, with Bader's charges by critic2, 4 runs (48 atoms): 349 to 466 s each on 16 vCPUs (AMD EPYC, Intel Xeon).", "RPBE, BEEF-vdW and r²SCAN+rVV10 single points on a slab in VASP, 4 runs (48 atoms): 1,363 to 2,574 s each on 16 vCPUs (AMD EPYC).", "rev-vdW-DF2 test for spin in VASP, 4 runs (48 atoms): 606 to 2,131 s each on 16 vCPUs (AMD EPYC, Intel Xeon)."]}